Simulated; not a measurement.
{"material": "amorphous Hf₀.₆Ta₀.₄O₂.₂ on Ga₂AsP", "family": "amorphous insulators on silicon, germanium and other cubic channels", "design": {"channel": "Ga2AsP", "host": "Hf", "guest": "Ta", "share": 0.4, "nitrogen": 0}, "what": "one cell of amorphous Hf₀.₆Ta₀.₄O₂.₂", "formula": "Hf18Ta12O66", "method": "Quenched from the melt with the learned potential PET-MAD, which also gave the vibrations, and relaxed with its cell in r²SCAN (our DFT code). The gap with vibrations is from one snapshot, so its difference from the gap at rest is noisy. A gap is at Γ. It passes over one filled level for every 20 anions, and up to as many empty ones that are spread over fewer than ten atoms. The optical permittivity is from r²SCAN in VASP.", "check_against_measurements": {"summary": "This method failed its check, against internal photoemission from one group on 12 channels and photoemission from seven groups on silicon. Between channels, a change in the insulator's conduction edge over the channel's valence edge was 0.68 eV off (root mean square), where 0.5 was allowed and predicting no change gives 0.70. A change of insulator was 0.69 eV off for electrons, against 0.64, and 0.87 for holes, against 0.92. Without silica, both were about twice as far off as predicting no change. Against internal photoemission, the conduction edges of insulators other than silica lay 0.5 eV too low on silicon, on average, and 0.5 eV too high on germanium. Barriers for holes were 0.7 eV too high on average, and Al₂O₃'s and HfO₂'s on silicon 0.9 to 2.3 eV too high. Nine of the alloy channels weren't compared, SiGe among them. The channel's gap, which the barrier for electrons subtracts, is unchecked, as are the density, the permittivity and the bonds.", "properties": {}}, "caveats": ["By our own rule, a cell is partly crystallised if its cations' strongest Bragg peak is over half a perfect crystal's. Glassy ones have 0.15 to 0.4 of it, and some lie between.", "The hybrid's gaps of these glasses can miss those of real films by about 2 eV either way. Silica's is 9.9 eV against a measured 8.9 (Afanas'ev and Stesmans, 2000)."], "quench_ps": 13.8, "partly_crystallised": false, "density_g_cm3": 8.25, "optical_permittivity_zz": 4.007, "gap_ev": {"r2scan": 4.12, "hse06": 5.207, "dielectric_dependent_pbe0": 5.973, "dielectric_dependent_pbe0_with_vibrations": 5.985}, "cations": {"Hf": {"anions_around": 6.389, "median_bond_angstrom": 2.11}, "Ta": {"anions_around": 5.75, "median_bond_angstrom": 1.956}}, "largest_force_left_ev_angstrom": 0.024, "structure_from_learned_potential": {"lattice_angstrom": [[10.916, 0.0, 0.0], [0.0, 10.916, 0.0], [0.0, 0.0, 10.916]], "sites_fractional": [["O", 0.0691, 0.3504, 0.2846], ["Ta", 0.244, 0.3233, 0.6571], ["O", 0.4473, 0.8293, 0.0494], ["O", 0.5382, 0.2248, 0.0451], ["Hf", 0.0068, 0.4505, 0.4535], ["Ta", 0.8057, 0.894, 0.2439], ["O", 0.8818, 0.997, 0.8812], ["O", 0.7779, 0.6663, 0.6268], ["O", 0.697, 0.6952, 0.1336], ["O", 0.6116, 0.6281, 0.4144], ["Hf", 0.7452, 0.0288, 0.7655], ["O", 0.7215, 0.4824, 0.8317], ["Ta", 0.3944, 0.7363, 0.6613], ["O", 0.0241, 0.6259, 0.54], ["O", 0.9168, 0.2489, 0.4459], ["Hf", 0.2718, 0.8009, 0.976], ["Hf", 0.1891, 0.7064, 0.4355], ["O", 0.7979, 0.7642, 0.932], ["Hf", 0.2112, 0.4662, 0.9396], ["O", 0.916, 0.5699, 0.8597], ["O", 0.1008, 0.5146, 0.1034], ["Hf", 0.7655, 0.5865, 0.2804], ["O", 0.367, 0.2046, 0.6991], ["O", 0.377, 0.6427, 0.4972], ["O", 0.4549, 0.5944, 0.7238], ["O", 0.8443, 0.2039, 0.7289], ["O", 0.5922, 0.6685, 0.9169], ["O", 0.5675, 0.3492, 0.7434], ["O", 0.2269, 0.8945, 0.1386], ["O", 0.375, 0.3712, 0.9092], ["Hf", 0.5227, 0.4779, 0.855], ["O", 0.035, 0.3723, 0.9244], ["O", 0.4477, 0.1314, 0.4661], ["O", 0.8035, 0.7595, 0.3597], ["O", 0.1416, 0.0825, 0.333], ["O", 0.3463, 0.0925, 0.9245], ["O", 0.2076, 0.4598, 0.7506], ["O", 0.0223, 0.0163, 0.6001], ["O", 0.3228, 0.1419, 0.1774], ["Ta", 0.6079, 0.8235, 0.0075], ["Hf", 0.4226, 0.0277, 0.7728], ["Hf", 0.0552, 0.6975, 0.1887], ["O", 0.7643, 0.9163, 0.6329], ["O", 0.4063, 0.4648, 0.294], ["O", 0.5784, 0.0995, 0.7057], ["Ta", 0.4779, 0.5112, 0.4384], ["O", 0.6621, 0.4309, 0.2644], ["Hf", 0.9658, 0.8462, 0.9281], ["Ta", 0.9282, 0.6247, 0.6856], ["O", 0.2828, 0.8685, 0.3978], ["O", 0.8383, 0.5115, 0.1003], ["O", 0.0958, 0.7353, 0.009], ["O", 0.5253, 0.8226, 0.5956], ["O", 0.6313, 0.2027, 0.2665], ["O", 0.3827, 0.39, 0.5519], ["Ta", 0.7407, 0.3096, 0.389], ["Hf", 0.6786, 0.3221, 0.1106], ["O", 0.2279, 0.6524, 0.2449], ["O", 0.377, 0.8316, 0.8126], ["O", 0.8176, 0.3003, 0.989], ["Hf", 0.8748, 0.3695, 0.8235], ["O", 0.5998, 0.3863, 0.4837], ["O", 0.1464, 0.9135, 0.8718], ["O", 0.8421, 0.2895, 0.2312], ["O", 0.0251, 0.186, 0.1216], ["O", 0.1231, 0.3093, 0.5287], ["Hf", 0.1389, 0.9115, 0.6897], ["O", 0.6092, 0.4678, 0.0249], ["O", 0.4589, 0.9812, 0.2664], ["O", 0.2564, 0.3536, 0.0926], ["O", 0.2982, 0.9827, 0.6524], ["O", 0.9921, 0.7776, 0.7474], ["O", 0.3009, 0.621, 0.9514], ["Ta", 0.7543, 0.5959, 0.9667], ["O", 0.2164, 0.7528, 0.6237], ["Hf", 0.2252, 0.4663, 0.2454], ["O", 0.9555, 0.5722, 0.2898], ["Ta", 0.0038, 0.1699, 0.2861], ["O", 0.9401, 0.4365, 0.6537], ["O", 0.8844, 0.0378, 0.293], ["O", 0.6093, 0.9433, 0.8775], ["O", 0.1799, 0.5132, 0.4195], ["Ta", 0.3699, 0.2207, 0.0359], ["Hf", 0.5266, 0.2519, 0.6007], ["Ta", 0.2809, 0.9818, 0.2709], ["Hf", 0.6915, 0.794, 0.5187], ["O", 0.9259, 0.8384, 0.1312], ["Hf", 0.9934, 0.1889, 0.617], ["O", 0.8179, 0.464, 0.4312], ["O", 0.6861, 0.9369, 0.1303], ["O", 0.1258, 0.2166, 0.737], ["O", 0.6729, 0.9382, 0.3902], ["Hf", 0.9732, 0.3699, 0.1007], ["O", 0.0607, 0.7911, 0.3434], ["Ta", 0.5649, 0.074, 0.3623], ["O", 0.6821, 0.1776, 0.4917]]}, "structure_after_r2scan": {"lattice_angstrom": [[10.94, 0.022, 0.106], [0.022, 10.822, -0.027], [0.106, -0.027, 10.949]], "sites_fractional": [["O", 0.0689, 0.3499, 0.2849], ["Ta", 0.2422, 0.3231, 0.6543], ["O", 0.4458, 0.8316, 0.0472], ["O", 0.5403, 0.2233, 0.0444], ["Hf", 0.0056, 0.4508, 0.4533], ["Ta", 0.8019, 0.8936, 0.2437], ["O", 0.8802, 0.997, 0.8794], ["O", 0.7761, 0.6665, 0.6283], ["O", 0.6959, 0.6959, 0.1363], ["O", 0.6115, 0.628, 0.4142], ["Hf", 0.7446, 0.0301, 0.7658], ["O", 0.7246, 0.4789, 0.8333], ["Ta", 0.3933, 0.7352, 0.6582], ["O", 0.0214, 0.628, 0.5396], ["O", 0.9158, 0.2475, 0.4446], ["Hf", 0.2716, 0.8042, 0.974], ["Hf", 0.1879, 0.7072, 0.4351], ["O", 0.7971, 0.7646, 0.9348], ["Hf", 0.2141, 0.4669, 0.9409], ["O", 0.9153, 0.5696, 0.8611], ["O", 0.1044, 0.5158, 0.1043], ["Hf", 0.7664, 0.5869, 0.2808], ["O", 0.365, 0.2062, 0.7009], ["O", 0.3768, 0.642, 0.4956], ["O", 0.4561, 0.5954, 0.724], ["O", 0.8443, 0.2037, 0.729], ["O", 0.5935, 0.6681, 0.9189], ["O", 0.5667, 0.3536, 0.7396], ["O", 0.2245, 0.8931, 0.1411], ["O", 0.3798, 0.3724, 0.9126], ["Hf", 0.5256, 0.4808, 0.8565], ["O", 0.0383, 0.3742, 0.9265], ["O", 0.445, 0.1329, 0.4668], ["O", 0.8045, 0.7592, 0.3603], ["O", 0.1407, 0.0826, 0.334], ["O", 0.3468, 0.0902, 0.9258], ["O", 0.2098, 0.4589, 0.752], ["O", 0.0215, 0.0143, 0.5985], ["O", 0.3261, 0.1417, 0.1794], ["Ta", 0.6074, 0.8255, 0.0084], ["Hf", 0.4194, 0.0276, 0.7697], ["Hf", 0.0579, 0.6994, 0.1888], ["O", 0.7641, 0.9178, 0.6319], ["O", 0.4072, 0.4628, 0.2917], ["O", 0.577, 0.0992, 0.7054], ["Ta", 0.4784, 0.5094, 0.4349], ["O", 0.6627, 0.4311, 0.2647], ["Hf", 0.9649, 0.8477, 0.9302], ["Ta", 0.9253, 0.6249, 0.6858], ["O", 0.2836, 0.8691, 0.3987], ["O", 0.8396, 0.5119, 0.1011], ["O", 0.0976, 0.7361, 0.008], ["O", 0.5246, 0.8238, 0.5949], ["O", 0.6305, 0.2026, 0.2671], ["O", 0.3813, 0.3897, 0.5484], ["Ta", 0.741, 0.3083, 0.3884], ["Hf", 0.6793, 0.3204, 0.1114], ["O", 0.2293, 0.6521, 0.246], ["O", 0.375, 0.833, 0.8099], ["O", 0.8205, 0.2992, 0.9903], ["Hf", 0.8798, 0.3673, 0.8265], ["O", 0.5995, 0.386, 0.4827], ["O", 0.1437, 0.9164, 0.8722], ["O", 0.8425, 0.2879, 0.2309], ["O", 0.0284, 0.1854, 0.1208], ["O", 0.1226, 0.3087, 0.5268], ["Hf", 0.1367, 0.9121, 0.6911], ["O", 0.6118, 0.4669, 0.0262], ["O", 0.459, 0.9787, 0.2667], ["O", 0.2562, 0.3519, 0.0928], ["O", 0.2953, 0.9841, 0.6517], ["O", 0.991, 0.7771, 0.7495], ["O", 0.3034, 0.6226, 0.9497], ["Ta", 0.7557, 0.5946, 0.9687], ["O", 0.2153, 0.753, 0.6234], ["Hf", 0.2269, 0.4655, 0.2461], ["O", 0.9565, 0.5724, 0.288], ["Ta", 0.0031, 0.1685, 0.2848], ["O", 0.9405, 0.4367, 0.6537], ["O", 0.8829, 0.037, 0.2904], ["O", 0.6115, 0.9427, 0.8782], ["O", 0.1788, 0.5127, 0.4193], ["Ta", 0.3724, 0.2193, 0.0361], ["Hf", 0.5262, 0.2523, 0.601], ["Ta", 0.2808, 0.9812, 0.2716], ["Hf", 0.6922, 0.7947, 0.5196], ["O", 0.9248, 0.8365, 0.1316], ["Hf", 0.9928, 0.1878, 0.6141], ["O", 0.8175, 0.4637, 0.4307], ["O", 0.6846, 0.9386, 0.1309], ["O", 0.121, 0.2172, 0.7347], ["O", 0.6703, 0.9368, 0.3902], ["Hf", 0.976, 0.3709, 0.1027], ["O", 0.0614, 0.7922, 0.3447], ["Ta", 0.5622, 0.0733, 0.3619], ["O", 0.6815, 0.1751, 0.4904]]}, "run_times": ["r²SCAN and HSE06 on the channel's crystal in our DFT code (8 atoms): 49 s on 16 vCPUs (AMD EPYC).", "melt, quench and vibrations of the glass with PET-MAD, 6 runs (96 atoms): 2,324 to 2,488 s each on 4 vCPUs (AMD EPYC).", "r²SCAN relaxation of the glass in our DFT code, 6 runs (96 atoms): 133 to 468 s each on 16 vCPUs (AMD EPYC, Intel Xeon).", "levels of the glass in our DFT code, once with HSE06 and twice with dielectric-dependent PBE0, 6 runs (96 atoms): 323 to 641 s each on 16 vCPUs (AMD EPYC, Intel Xeon).", "melt and quench of the insulator on the channel with PET-MAD, 10 runs (212 atoms): 892 to 2,143 s each on 16 vCPUs (AMD EPYC).", "r²SCAN relaxation of the stack in our DFT code, 10 runs (212 atoms): 195 to 753 s each on 16 vCPUs (AMD EPYC, Intel Xeon)."]}